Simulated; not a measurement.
{"formula": "BaCaInN", "space_group": "Cmcm", "property": "electric field gradients and quadrupole couplings", "method": {"name": "r²SCAN+rVV10", "program": "our DFT code", "known_error": "In our tests on 74 crystals, 83 quadrupole couplings of various elements lay typically 10% from the measured ones, and within 25% four times in five, though small ones can be far off."}, "notes": ["The gradients are for atoms at rest. Vzz is the tensor's principal value of largest size. A coupling is the size of eQVzz/h, for the isotope's tabulated quadrupole moment Q (Stone, IAEA, INDC(NDS)-0833, 2021).", "Spin–orbit coupling is left out, which can move the gradients at and beside In. In our tests it moved some heavy elements' by next to nothing, and Bi's in Bi₂Se₃ by over half."], "caution": "Some of these results are doubtful; see the notes after them.", "values": {"sites": {"Ba": {"Vzz_1e21_V_per_m2": 11.2, "asymmetry": 1.0, "isotope": "137Ba", "quadrupole_coupling_size_MHz": 63.9, "highest_NQR_line_MHz": 36.8}, "Ca": {"Vzz_1e21_V_per_m2": -3.84, "asymmetry": 0.83, "isotope": "43Ca", "quadrupole_coupling_size_MHz": 3.79, "highest_NQR_line_MHz": 0.751}, "In": {"Vzz_1e21_V_per_m2": 21.5, "asymmetry": 0.18, "Vzz_axis": "along a", "isotope": "115In", "quadrupole_coupling_size_MHz": 401, "highest_NQR_line_MHz": 66.6}, "N": {"Vzz_1e21_V_per_m2": -1.69, "asymmetry": 0.9, "isotope": "14N", "quadrupole_coupling_size_MHz": 0.834, "highest_NQR_line_MHz": 0.812}}}, "structure": {"cell": {"a": 3.719, "b": 23.007, "c": 4.947}, "sites": [["Ba", "4c", 0, 0.1232, 0.25], ["Ca", "4c", 0, 0.2734, 0.25], ["In", "4c", 0, 0.4672, 0.25], ["N", "4c", 0, 0.7068, 0.25]], "relaxed_in": "r²SCAN+rVV10", "starting_structure": "a calculated one, made by putting other elements into a structure from the Materials Project or the Crystallography Open Database and relaxing it with the learned potential PET-OMat"}, "ground_state": {"method": "r²SCAN+rVV10", "program": "our DFT code", "energy_above_hull_meV_per_atom": 50, "magnetic_order": "none"}, "repeats": [{"of": "a calculation of field gradients", "report": ["Electric field gradients at In, by VASP in r²SCAN+rVV10, for the crystal at rest. Vzz is the tensor's principal value of largest size, in 10²¹ V/m², and η its asymmetry. C_Q is the size of eQVzz/h, for ¹¹⁵In, which has spin 9/2 and Q = +772 mb. Every atom is held where it was in our DFT code's calculation of the field gradients.", "In: Vzz = +20.2 along a and η = 0.19, so ¹¹⁵In has C_Q = 377 MHz and its highest NQR line at 62.7 MHz.", "Vzz at other sites: Ba −10.8 (with η = 0.99, so of unsure sign), Ca −3.74 (with η = 0.84, so of unsure sign), N −1.76 (with η = 0.89, so of unsure sign).", "Spin–orbit coupling is left out, which can move the gradients at and beside In.", "In our tests in r²SCAN, gradients of over 10²¹ V/m² differed between the two codes by 2.5% in the median, and by 14% or more at one site in ten.", "The number of sites follows from the structure, which the repeat holds, so it isn't checked."]}], "notes_on_the_results": {"notes": ["By Löwdin's projections, In's p orbital along the axis of Vzz holds 0.48 electrons, and the two across it 0.77 each on average. These counts move charge from anions to cations, so they compare only between sites with like neighbours, and to about 0.03 electron. In our tests such counts followed large changes of a gradient, but not always those of about 10%.", "At Ba, Ca and N, a coarser mesh of k-points may change the gradient by up to a quarter, or by 0.04 × 10²¹ V/m² where it is small.", "Where the asymmetry is near 1, Vzz's sign and axis say little."]}, "run_times": {"this_property": ["Our DFT code, r²SCAN+rVV10 single point with electric field gradients, 2 runs (8 atoms): 15 s (1,188 k-points) and 22 s (2,160 k-points) on 16 vCPUs (AMD EPYC).", "Our DFT code, r²SCAN+rVV10 single point (8 atoms, 450 k-points): 10 s on 16 vCPUs (AMD EPYC).", "Together these used 13 vCPU-minutes."]}}